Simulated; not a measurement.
{"reaction": "GeEtCl3 → GeEtCl2 + Cl", "what": "Loss of Cl from trichloro(ethyl)germane as a radical, in the gas", "ligands": {"Et": "ethyl"}, "about": "Each species is calculated as one uncharged molecule in vacuum, in its lowest form found, whatever its form in a real solid, liquid or vapour. Molecules are chosen to fill series, and some have never been made.", "series": ["Loss of Cl from MEtCl3 as a radical, in the gas", "Loss of X from GeEtX3 as a radical, in the gas", "Loss of Cl from GeCl3Z as a radical, in the gas"], "method": {"program": "The DFT code, in Gaussian basis sets, with all electrons and scalar relativity (X2C).", "structures": "Shapes, conformers and spins were searched with the learned potential OrbMol-v2. The lowest few of each spin were then relaxed in PBE0-D3(BJ), which also gave the harmonic vibrations. That used x2c-TZVPPall on C and H, and the energies' basis on other atoms.", "energies": "Single points on those structures, each with a search for lower electronic states, in x2c-TZVPPall (quadruple zeta from K on) with added diffuse functions, and with no counterpoise correction. Open shells are unrestricted, and so is a singlet where that lowers it. Each species has the spin that is lowest in ωB97M-V, which is the main method. ωB97M(2) is a double hybrid.", "CCSD(T)": "On restricted Hartree–Fock orbitals, in x2c-TZVPPall, plus MP2's change on going to x2c-QZVPPall with added diffuse functions. Hf to Hg instead have cc-pwCVTZ-PP and cc-pwCVQZ-PP, with core potentials. The valence is correlated, with any shells just under it, and the rest is frozen. It isn't extrapolated to a complete basis.", "thermal_terms": "An ideal gas at 1 bar, of rigid rotors with PBE0-D3(BJ)'s unscaled harmonic vibrations. The entropy of modes under about 100 cm⁻¹ is damped by Grimme's formula. Only one conformer counts, so entropies and free energies of floppy molecules are rough. All the methods share these terms, and the spin–orbit shift.", "charges_and_bond_orders": "Intrinsic charges and spin populations come from the DFT code's own form of intrinsic atomic orbitals, and bond orders are Wiberg–Mayer indices in similar orbitals.", "spin_orbit_coupling": "Only degenerate radicals' first-order lowering is counted, from their PBE0 orbitals, or for a free atom from the DFT code's built-in PBE atom."}, "check_against_measurements": "On 36 measured main-group bond enthalpies (nearly all to H, halogens or alkyls, and none of them to Ga or In), ωB97M-V is off by a mean of 10 kJ/mol (3.1%), and passes the marks that were set beforehand. Its changes between like molecules are 18% off, and 40 of the 40 clear ones have the right sign. The other methods' mean errors are PBE0-D3(BJ) 4.7% on 39, r²SCAN-D4 5.4% on 39, ωB97M(2) 3.3%, CCSD(T) 3.3% on 38. Cases that the two ωB97M functionals were probably fitted to don't count for those.", "check_of_the_search": "Of 139 random reactions that were searched again, with 2.5 times the effort and other random starts, 0 of 263 species and 2 of 32 saddles came out over 4 kJ/mol lower. The largest fall in a barrier was 41 kJ/mol (13%). The reaction enthalpies moved by a mean of 0.1 kJ/mol (0.04%). That leaves out 1 whose repeat hadn't ended.", "products_less_reactants": {"enthalpy_at_298_K_kJ_per_mol": {"ωB97M-V": 390.1, "PBE0-D3(BJ)": 385.7, "r²SCAN-D4": 383.0, "ωB97M(2)": 395.9, "CCSD(T)": 391.5}, "agreement": "The 5 values agree on its sign. They span 13 kJ/mol, or 3% of ωB97M-V's.", "its_parts_kJ_per_mol": {"ωB97M-V electronic energy": 397.3, "spin–orbit shift": -3.7, "PBE0-D3(BJ) zero-point energy": -6.0, "heating to 298 K": 2.4}, "PBE0-D3(BJ)_entropy_at_298_K_J_per_mol_K": 140, "ωB97M-V_Gibbs_energy_at_1_bar_kJ_per_mol": {"298 K": 348, "500 K": 320, "700 K": 291}, "D3(BJ)_dispersion's_part_of_PBE0's_value_kJ_per_mol": 6.9}, "the_broken_bond_in_PBE0-D3(BJ)": {"ligand": "Cl", "distances_Å": {"Ge–Cl": 2.137}, "bond_order": 0.88, "relaxed_force_constant_N_per_m": 250, "ligand's_intrinsic_charge_e": -0.3, "ligand's_Bader_charge_e": -0.54, "electronic_energy_to_part_the_unrelaxed_fragments_kJ_per_mol": 398, "their_relaxation_afterwards_kJ_per_mol": {"the rest": -7, "the ligand": 0}}, "ceilings_on_the_rate": {"method": "A rough ceiling, as no path was searched: the equilibrium constant, times the rate at which the two products would rejoin if every collision of hard spheres 5 Å across did so, and at most kT/h. A barrier to rejoining, a change of spin or the need to line up makes the real rate lower, perhaps by powers of ten. It's the forward rate alone, in the high-pressure limit, so a small molecule at a reactor's pressure can be far slower, and a surface far faster. The rates aren't checked against measurements, and an error of 10 kJ/mol changes one 8-fold at 300 °C. The methods share their entropies, whose error can be tenfold too, and isn't in the spread.", "200 °C": {"log10_of_the_rate_per_s": {"ωB97M-V": -25.9, "PBE0-D3(BJ)": -25.4, "r²SCAN-D4": -25.1, "ωB97M(2)": -26.5, "CCSD(T)": -26.0}, "spread_across_methods_in_powers_of_ten": 1.4, "in_ωB97M-V": {"set_by": "the products' parting", "ΔH_kJ_per_mol": 390, "log10_of_the_prefactor_of_exp(−ΔH/RT)_per_s": 17.2}}, "300 °C": {"log10_of_the_rate_per_s": {"ωB97M-V": -18.4, "PBE0-D3(BJ)": -18.0, "r²SCAN-D4": -17.7, "ωB97M(2)": -18.9, "CCSD(T)": -18.5}, "spread_across_methods_in_powers_of_ten": 1.2, "in_ωB97M-V": {"set_by": "the products' parting", "ΔH_kJ_per_mol": 390, "log10_of_the_prefactor_of_exp(−ΔH/RT)_per_s": 17.2}}, "400 °C": {"log10_of_the_rate_per_s": {"ωB97M-V": -13.1, "PBE0-D3(BJ)": -12.8, "r²SCAN-D4": -12.5, "ωB97M(2)": -13.5, "CCSD(T)": -13.2}, "spread_across_methods_in_powers_of_ten": 1.0, "in_ωB97M-V": {"set_by": "the products' parting", "ΔH_kJ_per_mol": 390, "log10_of_the_prefactor_of_exp(−ΔH/RT)_per_s": 17.2}}}, "species": [{"species": "GeEtCl3", "name": "trichloro(ethyl)germane", "formula": "C2H5Cl3Ge", "spin": "singlet", "starts_relaxed": {"by the learned potential": 16, "by DFT, until clearly higher": 1}, "in_PBE0-D3(BJ)": {"bonds_to_the_centre": [{"ligand": "Et", "count": 1, "distances_Å": {"Ge–C": 1.931}, "bond_order": 0.88, "relaxed_force_constant_N_per_m": 261, "ligand's_intrinsic_charge_e": -0.14}, {"ligand": "Cl", "count": 3, "distances_Å": {"Ge–Cl": 2.137}, "bond_order": 0.88, "relaxed_force_constant_N_per_m": 250, "ligand's_intrinsic_charge_e": -0.3}], "angles_degrees": {"C–Ge–Cl": [111, 112], "Cl–Ge–Cl": [107, 108]}, "centre's_charge_e": {"intrinsic": 1.03, "Bader": 1.84}, "dipole_moment_D": 3.05, "highest_filled_level_eV": -8.92, "orbital_gap_eV": 7.58, "zero_point_energy_kJ_per_mol": 183.9, "entropy_at_298_K_J_per_mol_K": 403, "strongest_harmonic_infrared_bands_[cm⁻¹,km/mol]": [[399, 22], [432, 175], [599, 18], [717, 21], [3055, 16]], "atoms_Å": "Ge 0.000 0.000 0.000; C 1.559 -2.328 -0.651; C 0.917 -1.108 -1.288; H 2.299 -2.044 0.099; H 0.816 -2.963 -0.166; H 2.066 -2.926 -1.410; H 0.167 -1.376 -2.035; H 1.650 -0.457 -1.769; Cl -1.551 -1.084 0.993; Cl -0.894 1.708 -0.916; Cl 1.338 0.705 1.510"}}, {"species": "GeEtCl2", "name": "dichloro(ethyl)germanium", "formula": "C2H5Cl2Ge", "spin": "doublet", "⟨S²⟩_in_ωB97M-V": 0.753, "starts_relaxed": {"by the learned potential": 24, "by DFT, until clearly higher": 2}, "in_PBE0-D3(BJ)": {"bonds_to_the_centre": [{"ligand": "Et", "count": 1, "distances_Å": {"Ge–C": 1.981}, "bond_order": 0.89, "relaxed_force_constant_N_per_m": 189, "ligand's_intrinsic_charge_e": -0.11}, {"ligand": "Cl", "count": 2, "distances_Å": {"Ge–Cl": 2.17}, "bond_order": 0.93, "relaxed_force_constant_N_per_m": 216, "ligand's_intrinsic_charge_e": -0.31}], "angles_degrees": {"C–Ge–Cl": [108], "Cl–Ge–Cl": [106]}, "centre's_charge_e": {"intrinsic": 0.74, "Bader": 1.31}, "centre's_intrinsic_spin_population": 0.65, "dipole_moment_D": 3.06, "highest_filled_level_eV": -6.68, "orbital_gap_eV": 3.02, "zero_point_energy_kJ_per_mol": 177.9, "entropy_at_298_K_J_per_mol_K": 377, "strongest_harmonic_infrared_bands_[cm⁻¹,km/mol]": [[380, 34], [398, 92], [704, 16], [1203, 26], [3046, 16]], "atoms_Å": "Ge 0.000 0.000 0.000; C -2.588 0.506 -1.217; C -1.911 -0.456 -0.257; H -2.552 1.531 -0.848; H -3.639 0.229 -1.337; H -2.121 0.483 -2.202; H -1.920 -1.485 -0.618; H -2.352 -0.433 0.741; Cl 0.094 2.049 0.711; Cl 0.945 -0.010 -1.954"}}, {"species": "Cl", "name": "chlorine atom", "formula": "Cl", "smiles": "[Cl]", "spin": "doublet", "⟨S²⟩_in_ωB97M-V": 0.752}], "run_times": ["search over shapes, conformers and spins, with the learned potential OrbMol-v2, 2 runs (10 to 11 atoms): 28 to 33 s each on 4 vCPUs (AMD EPYC).", "PBE0-D3(BJ) relaxations and vibrations, in the DFT code, 3 runs (1 to 11 atoms): 5 to 398 s each on 4 vCPUs (AMD EPYC, Intel Xeon).", "single points in four functionals, with PBE0's charges and bond orders, in the DFT code, 3 runs (1 to 11 atoms): 7 to 105 s each on 4 vCPUs (AMD EPYC, Intel Xeon).", "CCSD(T) in a triple-zeta basis, and MP2 in a quadruple-zeta one, in the DFT code, 2 runs (10 to 11 atoms): 68 to 186 s each on 16 vCPUs (AMD EPYC).", "CCSD(T) in a triple-zeta basis, and MP2 in a quadruple-zeta one, in the DFT code (1 atoms): 4 s on 4 vCPUs (AMD EPYC).", "PBE0-D3(BJ) single points of the two unrelaxed fragments, in the DFT code (10 atoms): 8 s on 4 vCPUs (AMD EPYC)."]}